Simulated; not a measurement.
{"formula": "CuInSiSe4", "space_group": "I-4", "property": "electronic permittivity and Born charges", "method": {"name": "HSE06 perturbation theory, with the ions held, on the structure from r²SCAN+rVV10", "program": "dft", "known_error": "In our tests of HSE06 on 19 crystals without moments, the electronic permittivity was typically 2% from the measured one, and at worst 35% too low."}, "notes": ["The indices and the reflectance, at normal incidence, hold well below the gap and above the vibrations, and the polarisability is by Clausius and Mossotti's relation. A single permittivity is a mean over directions, and the single index and the reflectance follow from the mean electronic permittivity. The principal indices are listed lowest first, and the birefringence is their spread.", "Tensors have x along a and y in the plane of a and b, and a Born tensor is that of the atom at its site's listed position, with a row for each direction of the field.", "The structure's stability wasn't tested in HSE06.", "The remaining notes are on the crystal's structure and ground state.", "r²SCAN+rVV10 puts Cu's and Ag's filled d levels too high, so such a compound's gap is typically 0.6 to 1.1 eV too narrow, and can close."], "caution": "Some of these results are doubtful; see the notes after them.", "values": {"electronic_permittivity": 6.77, "refractive_index": 2.6, "principal_refractive_indices": [2.601, 2.603, 2.603], "birefringence": 0.002, "reflectance_below_the_gap": 0.198, "electronic_polarisability_Å3_per_formula_unit": 27.1, "electronic_permittivity_tensor": [[6.78, 0, 0], [0, 6.78, 0], [0, 0, 6.76]], "born_charges_e": [{"site": "Cu", "mean": 0.86, "tensor": [[0.88, -0.01, 0], [0.01, 0.88, 0], [0, 0, 0.8]]}, {"site": "In", "mean": 2.93, "tensor": [[2.9, 0.58, 0], [-0.58, 2.9, 0], [0, 0, 2.99]]}, {"site": "Si", "mean": 2.63, "tensor": [[2.49, -0.53, 0], [0.53, 2.49, 0], [0, 0, 2.91]]}, {"site": "Se", "mean": -1.6, "tensor": [[-1.79, -0.04, 0.63], [-0.02, -1.35, -0.14], [0.71, -0.36, -1.67]]}]}, "structure": {"cell": {"a": 5.78, "c": 10.32}, "sites": [["Cu", "2a", 0, 0, 0], ["In", "2b", 0, 0, 0.5], ["Si", "2c", 0, 0.5, 0.25], ["Se", "8g", 0.2279, 0.2422, 0.1402]], "relaxed_in": "r²SCAN+rVV10", "starting_structure": "a calculated one, made by putting other elements into a structure from the Materials Project or the Crystallography Open Database and relaxing it with the learned potential PET-OMat"}, "ground_state": {"method": "r²SCAN+rVV10", "program": "dft", "energy_above_hull_meV_per_atom": 0, "magnetic_order": "none"}, "notes_on_the_results": {"notes": ["Where the gap without exact exchange is narrow or closed, as it is here, HSE06's electronic permittivity can be far off."]}, "run_times": {"this_property": ["HSE06 single point (7 atoms, 4×4×4 k-mesh): 17 s on 16 vCPUs (AMD EPYC).", "HSE06 DFPT permittivity and Born charges with their ground state (7 atoms, 4×4×4 k-mesh, further k-points of its own for the field's response): 94 s on 16 vCPUs (AMD EPYC).", "Together these used 30 vCPU-minutes."]}}